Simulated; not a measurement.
{"formula": "Fe3B7O14", "space_group": "Cc", "property": "electric field gradients and quadrupole couplings", "method": {"name": "r²SCAN+U (U = 2.5 eV on Fe)", "program": "dft", "known_error": "In our tests on 74 crystals, none a known magnet or with a U, 83 quadrupole couplings lay typically 10% from the measured ones, but small ones can be far off, and in four salts with nearly degenerate d orbitals Fe's Mössbauer splittings were mostly 1.6 to 3 times too large."}, "notes": ["The gradients are for atoms at rest. Vzz is the tensor's principal value of largest size. A coupling is the size of eQVzz/h, for the isotope's tabulated quadrupole moment Q (Stone, IAEA, INDC(NDS)-0833, 2021). A site's number counts its element's sites in the structure's order.", "The gradients are those of the magnetic state, whose order, uneven filling of the orbitals or slight distortion can give a site a gradient or an asymmetry that the structure's symmetry forbids. Where it makes a site's atoms differ, the largest is given. An NQR line leaves out the hyperfine field of that order, which would split it.", "The remaining notes are on the crystal's structure and ground state.", "In our tests on oxides, the gap in r²SCAN with a U missed measured ones by 0.5 eV on average, and was about as often too wide as too narrow.", "r²SCAN+U can choose the wrong magnetic order, or give one to a crystal that really has none.", "With a U, an order of the d orbitals can distort a crystal far more than it really does."], "caution": "Some of these results are doubtful; see the notes after them.", "values": {"sites": {"Fe1": {"Vzz_1e21_V_per_m2": -7.65, "asymmetry": 0.47}, "Fe2": {"Vzz_1e21_V_per_m2": 19.5, "asymmetry": 0.3}, "Fe3": {"Vzz_1e21_V_per_m2": 18.9, "asymmetry": 0.3}, "B1": {"Vzz_1e21_V_per_m2": -0.31, "asymmetry": 0.48, "Vzz_axis": "towards a neighbouring O", "isotope": "11B", "quadrupole_coupling_size_MHz": 0.306, "highest_NQR_line_MHz": 0.159}, "B2": {"Vzz_1e21_V_per_m2": 2.65, "asymmetry": 0.08, "Vzz_axis": "at 89° to its shortest bond (to O)", "isotope": "11B", "quadrupole_coupling_size_MHz": 2.6, "highest_NQR_line_MHz": 1.3}, "B3": {"Vzz_1e21_V_per_m2": 0.63, "asymmetry": 0.59, "Vzz_axis": "towards a neighbouring O", "isotope": "11B", "quadrupole_coupling_size_MHz": 0.619, "highest_NQR_line_MHz": 0.327}, "B4": {"Vzz_1e21_V_per_m2": 0.63, "asymmetry": 0.09, "Vzz_axis": "towards a neighbouring O", "isotope": "11B", "quadrupole_coupling_size_MHz": 0.615, "highest_NQR_line_MHz": 0.308}, "B5": {"Vzz_1e21_V_per_m2": -0.41, "asymmetry": 0.83, "Vzz_axis": "at 29° to its shortest bond (to O)", "isotope": "11B", "quadrupole_coupling_size_MHz": 0.406, "highest_NQR_line_MHz": 0.225}, "B6": {"Vzz_1e21_V_per_m2": 0.76, "asymmetry": 0.08, "Vzz_axis": "towards a neighbouring O", "isotope": "11B", "quadrupole_coupling_size_MHz": 0.747, "highest_NQR_line_MHz": 0.374}, "B7": {"Vzz_1e21_V_per_m2": 0.53, "asymmetry": 0.89, "Vzz_axis": "at 80° to its shortest bond (to O)", "isotope": "11B", "quadrupole_coupling_size_MHz": 0.521, "highest_NQR_line_MHz": 0.293}, "O1": {"Vzz_1e21_V_per_m2": -7.8, "asymmetry": 0.87, "isotope": "17O", "quadrupole_coupling_size_MHz": 4.83, "highest_NQR_line_MHz": 1.3}, "O2": {"Vzz_1e21_V_per_m2": -10.0, "asymmetry": 0.43, "isotope": "17O", "quadrupole_coupling_size_MHz": 6.19, "highest_NQR_line_MHz": 1.79}, "O3": {"Vzz_1e21_V_per_m2": -8.37, "asymmetry": 0.48, "isotope": "17O", "quadrupole_coupling_size_MHz": 5.18, "highest_NQR_line_MHz": 1.49}, "O4": {"Vzz_1e21_V_per_m2": -9.71, "asymmetry": 0.66, "isotope": "17O", "quadrupole_coupling_size_MHz": 6.01, "highest_NQR_line_MHz": 1.68}, "O5": {"Vzz_1e21_V_per_m2": -8.56, "asymmetry": 0.64, "isotope": "17O", "quadrupole_coupling_size_MHz": 5.3, "highest_NQR_line_MHz": 1.49}, "O6": {"Vzz_1e21_V_per_m2": -7.67, "asymmetry": 0.94, "isotope": "17O", "quadrupole_coupling_size_MHz": 4.75, "highest_NQR_line_MHz": 1.27}, "O7": {"Vzz_1e21_V_per_m2": -10.9, "asymmetry": 0.1, "isotope": "17O", "quadrupole_coupling_size_MHz": 6.78, "highest_NQR_line_MHz": 2.03}, "O8": {"Vzz_1e21_V_per_m2": -9.1, "asymmetry": 0.88, "isotope": "17O", "quadrupole_coupling_size_MHz": 5.63, "highest_NQR_line_MHz": 1.52}, "O9": {"Vzz_1e21_V_per_m2": -9.5, "asymmetry": 0.62, "isotope": "17O", "quadrupole_coupling_size_MHz": 5.88, "highest_NQR_line_MHz": 1.66}, "O10": {"Vzz_1e21_V_per_m2": -8.99, "asymmetry": 0.81, "isotope": "17O", "quadrupole_coupling_size_MHz": 5.57, "highest_NQR_line_MHz": 1.52}, "O11": {"Vzz_1e21_V_per_m2": -9.68, "asymmetry": 0.25, "isotope": "17O", "quadrupole_coupling_size_MHz": 5.99, "highest_NQR_line_MHz": 1.78}, "O12": {"Vzz_1e21_V_per_m2": -9.9, "asymmetry": 0.3, "isotope": "17O", "quadrupole_coupling_size_MHz": 6.13, "highest_NQR_line_MHz": 1.81}, "O13": {"Vzz_1e21_V_per_m2": -8.97, "asymmetry": 0.61, "isotope": "17O", "quadrupole_coupling_size_MHz": 5.55, "highest_NQR_line_MHz": 1.57}, "O14": {"Vzz_1e21_V_per_m2": -3.41, "asymmetry": 0.77, "isotope": "17O", "quadrupole_coupling_size_MHz": 2.11, "highest_NQR_line_MHz": 0.58}}}, "structure": {"cell": {"a": 14.727, "b": 8.488, "c": 8.597, "beta": 125.33}, "sites": [["Fe", "4a", 0, 0.0562, 0], ["Fe", "4a", 0.0004, 0.4402, 0.0105], ["Fe", "4a", 0.3102, 0.2516, 0.5114], ["B", "4a", 0.0102, 0.2532, 0.7166], ["B", "4a", 0.1507, 0.2486, 0.6515], ["B", "4a", 0.185, 0.2518, 0.0563], ["B", "4a", 0.2545, 0.0016, 0.7184], ["B", "4a", 0.2553, 0.492, 0.7172], ["B", "4a", 0.3361, 0.0962, 0.0549], ["B", "4a", 0.3364, 0.4026, 0.0518], ["O", "4a", 0.0714, 0.3323, 0.6506], ["O", "4a", 0.082, 0.1743, 0.9032], ["O", "4a", 0.1457, 0.0865, 0.6447], ["O", "4a", 0.1627, 0.4115, 0.0766], ["O", "4a", 0.2317, 0.163, 0.2306], ["O", "4a", 0.2315, 0.3256, 0.6499], ["O", "4a", 0.2696, 0.251, 0.0059], ["O", "4a", 0.2746, 0.485, 0.4016], ["O", "4a", 0.2794, 0.0273, 0.58], ["O", "4a", 0.3472, 0.0566, 0.9037], ["O", "4a", 0.359, 0.4662, 0.2321], ["O", "4a", 0.4407, 0.3707, 0.0769], ["O", "4a", 0.445, 0.1271, 0.23], ["O", "4a", 0.4658, 0.2666, 0.5798]], "relaxed_in": "r²SCAN+U (U = 2.5 eV on Fe)", "starting_structure": "a guess, made by putting other elements into another crystal's structure, and relaxing or resizing it with learned potentials"}, "ground_state": {"method": "r²SCAN+U", "program": "dft", "energy_above_hull_meV_per_atom": 0, "magnetic_order": "ferrimagnetic"}, "notes_on_the_results": {"notes": ["By Löwdin's projections, B2's p orbital along the axis of Vzz holds 0.50 electrons, and the two across it 0.62 each on average; B3's p orbital along the axis of Vzz holds 0.59 electrons, and the two across it 0.59 each on average; B6's p orbital along the axis of Vzz holds 0.59 electrons, and the two across it 0.59 each on average. These counts move charge from anions to cations, so they compare only between sites with like neighbours, and to about 0.03 electron. In our tests an imbalance of under 0.2 electron followed the gradient poorly.", "Where the asymmetry is near 1, Vzz's sign and axis say little.", "The remaining notes are on the crystal's structure and ground state.", "The crystal's relaxation began in space group R3c with 48 atoms in the primitive cell, and didn't keep that symmetry.", "Against the structure on which the magnetic orders were first compared, the lowest one's relaxation shifts atoms by up to 0.16 Å.", "The electrons with a U may settle in several states, and this is the lowest that a search found in this cell."]}, "run_times": {"this_property": ["r²SCAN+U single point with electric field gradients (48 atoms, 108 k-points, spin-polarised): 2.5 min on 16 vCPUs (AMD EPYC).", "r²SCAN+U single point (48 atoms, 108 k-points, spin-polarised): 3.3 min on 16 vCPUs (AMD EPYC).", "Together these used 93 vCPU-minutes."]}}